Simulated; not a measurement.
{"formula": "Ag2GaAlS4", "space_group": "I-4", "property": "point defect", "of": {"defect": "F on S's site"}, "method": {"name": "r²SCAN supercell at one k-point, searched from several starting structures in PBEsol, corrected for its size, and set against HSE06's band edges", "program": "VASP 6.6.1, with our DFT code for the band edges and the permittivity, and pydefect 0.10.1 for the correction", "known_error": "Twenty donors' levels were 0.15 eV from measured ones on average, but the seven deeper than 0.1 eV were 0.4 off and the worst 1.4; formation energies were 0.5 eV off for Schottky and Frenkel pairs, nearly all in halides, and a like calculation of neutral oxygen vacancies was 0.8 eV off."}, "notes": ["Charges from +1 to −1 were calculated, in a supercell of 48 atoms whose images lie 10.5 Å apart. There, at one mean-value k-point, away from Γ, VASP relaxed eight defect structures with PBEsol, and then, with r²SCAN, the best at each charge that the defect held. A relaxation stops, often at its first step in the second functional, once it is predicted to gain under 4 meV more in the first or 8 meV in the second, and that gain is counted. One that runs out of steps may have up to 50 meV left. The size correction (after Kumagai and Oba) uses a static permittivity of 8.2 to 8.3 by axis.", "F₂ is taken as no richer than at 1000 K and 1 bar, and all else is at 0 K.", "The remaining notes are on the crystal's structure and ground state.", "r²SCAN puts Cu's and Ag's filled d levels too high, so such a compound's gap is typically 0.6 to 1.1 eV too narrow, and can close."], "caution": "Some of these results are doubtful; see the notes after them.", "structure": {"cell": {"a": 5.745, "c": 10.36}, "sites": [["Ag", "2a", 0, 0, 0], ["Ag", "2c", 0, 0.5, 0.25], ["Ga", "2b", 0, 0, 0.5], ["Al", "2d", 0, 0.5, 0.75], ["S", "8g", 0.2078, 0.2514, 0.6262]], "relaxed_in": "r²SCAN", "starting_structure": "a calculated one from the Open Quantum Materials Database"}, "values": {"host_band_gap_eV": 2.71, "stable_charges": [1, -1], "further_charges_may_be_stable": true, "transition_levels": [{"charges": "+1/-1", "above_valence_band_eV": 1.75, "below_conduction_band_eV": 0.96}], "formation_energy_with_fermi_level_at_valence_band_top_eV": {"+1": 0.38, "-1": 3.88}, "formation_energy_with_fermi_level_in_mid_gap_eV": 1.74, "growth_for_these_energies": {"favours_the_defect": "most", "chemical_potentials_from_elements_at_0_K_eV": {"F": -4.6, "S": -0.98}, "in_equilibrium_with": ["elemental Ag", "solid AlF₃ from the Materials Project", "solid GaS from the Materials Project"]}}, "ground_state": {"method": "r²SCAN", "program": "our DFT code", "energy_above_hull_meV_per_atom": 1, "magnetic_order": "none"}, "notes_on_the_results": {"notes": ["Aligned by the mean electrostatic potential, HSE06's valence-band top lies 0.52 eV below r²SCAN's, and its conduction-band bottom 0.17 eV above r²SCAN's, whose gap is 2.02 eV with the supercell's settings. Unless it is said below, a deep level stays put while those edges move, so its depth changes by that edge's shift.", "The level (+1/−1) takes more than one electron at once, but there the charge 0 lies 0.07 eV higher with its electron self-trapped (and its self-interaction taken out), so near that a negative U isn't shown.", "At a charge of +1, it has 1 Al at 1.78 Å and 1 Ga at 2.13 Å, where S had 1 Al at 2.26 Å, 1 Ga at 2.28 Å and 2 Ag at 2.56 Å (of which 2 Ag are now 3.78 Å away), and lies 0.8 Å off the site. At a charge of −1, it has 1 Al at 1.68 Å and 2 Ag at 2.51 to 2.64 Å, where S had 1 Al at 2.26 Å, 1 Ga at 2.28 Å and 2 Ag at 2.56 Å (of which 1 Ga is now 2.94 Å away), and lies 1.1 Å off the site, and 2 Ag atoms have moved 0.8 to 1.0 Å towards the defect's site.", "These energies put the crystal 1 meV per atom above its competing phases of other formulas, which is within the functional's error, so it is taken as level with them, which narrows the chemical potentials' range or fixes them.", "The following capture's numbers are only for information, and aren't settled, since one of its two states is never stable. At a charge of 0 the defect can capture a hole from the valence-band top, which frees 1.82 eV. The atoms then move, by 11.0 amu^½ Å in mass-weighted distance, and give 0.92 eV to phonons, so the emission peaks at 0.90 eV. Of that relaxation, 0.07 eV is the correction for the cell's size, mostly for the ions' polarisation beyond it. The motion and its forces are only those within the cell. By the forces that set off that motion, the phonons' mean energy is 23 meV, and so the Huang–Rhys factor is 40. That makes the band 0.34 eV wide at half its height in the cold, and 0.53 eV at 300 K. The two states' parabolas cross 0.22 eV up, which is the classical barrier to capture without light. Any error in HSE06's gap passes into these energies. This capture is at the level (+1/0), 1.82 eV above the valence-band top and 0.89 eV below the conduction-band bottom. That isn't among the levels above, since the state at a charge of 0 misses being stable by 0.07 eV where it comes nearest. In that state the electron traps itself. 40% of its orbital is on one Ga, with 31% in all on three S nearby. The Ga's bond to F, of 2.13 Å, lengthens by 0.61 Å, and its 3 bonds to S, of 2.24 Å, lengthen by between 0.08 and 0.13 Å. The Ga moves 0.18 Å relative to those neighbours.", "With the Fermi level at the valence-band top, the formation energy is 2.20 eV at a charge of 0. By these runs that charge is never stable.", "Only the nearest neighbours are listed, so longer bonds may be left out. HSE06 often makes so wide a gap too narrow, by a few tenths of an eV or, in the widest, by over 2 eV, so levels may lie further from one edge or both than is given, and one just inside the true gap may be missed. The edges' error also passes into the formation energies of charged states, and of those with a shallow or localised carrier."]}, "run_times": {"this_property": ["Our DFT code, r²SCAN single point (8 atoms, 4×4×4 k-mesh): 5 s on 4 vCPUs (Intel Xeon 6975P-C).", "Our DFT code, HSE06 single point with band energies (8 atoms, 4×4×4 k-mesh, bands at 2 k-points): 46 s on 16 vCPUs (AMD EPYC).", "Our DFT code, r²SCAN single point with band energies (8 atoms, 5×5×5 k-mesh, bands at 4 k-points): 10 s on 4 vCPUs (AMD EPYC).", "Our DFT code, r²SCAN DFPT Γ-point phonons, permittivity and Born charges with their ground state (8 atoms, 5×5×5 k-mesh, further k-points of its own for the field's response): 37 s on 16 vCPUs (AMD EPYC).", "pydefect, finite-size charge corrections, 10 runs: 2 s each on 4 vCPUs, summing to 20 s.", "Its runs, timed or not, include those on the perfect crystal, and any on an element, but not those behind its hull of competing phases."]}}